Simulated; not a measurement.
{"formula": "HfVInC", "space_group": "P-6m2", "property": "magnetic ground state among collinear orders", "method": {"name": "r²SCAN", "program": "dft", "known_error": "On metals of V to Ni other than oxides and halides in our tests, it told rightly whether a magnet has a net moment or is an antiferromagnet in 82 of 96, made strong magnets' net moments 14% too large on average, and gave moments to 13 of 22 that have no magnetic order. Its competing phases and elements may have used any of our builds. Put on one zero, their energies agreed within 0.13 meV per atom in nine of ten, but about one magnetic run in fifty ended in another state."}, "notes": ["The moments are spins alone, and a site's is that within a sphere whose radius is about 0.4 of its atom's shortest bond.", "The values with spin–orbit coupling rest on a further run, with no atom moved and the spins started along c. All the others leave it out.", "Plain r²SCAN's moments in the antiferromagnetic metals that we tested were about right where the measured ones are large, but 1 to 2 μB too high where those are about 2 μB or less. Plain r²SCAN also gives moments, small or large, to many metals that have no magnetic order."], "caution": "Some of these results are doubtful; see the notes after them.", "values": {"magnetic_order": "antiferromagnetic", "kind_of_order_is_decided_in_this_method": true, "net_moment_μB_per_formula_unit": 0.0, "site_moments_μB": {"V": [0.75, -0.75], "C": [0.07, -0.07]}, "with_spin_orbit": {"sizes_of_spin_moments_μB": {"V": 0.75}}, "without_it_on_the_same_k_points": {"sizes_of_spin_moments_μB": {"V": 0.75}}, "list_of_orders": [{"order": "the ground state's order (spins opposed in none of the V–V pairs at 3.19 Å, all at 4.58 Å and none at 9.53 Å)", "energy_meV_per_magnetic_atom": -9.4}, {"order": "spins opposed in none of the V–V pairs at 3.19 Å, all at 4.58 Å and all at 9.53 Å", "energy_meV_per_magnetic_atom": -6.8}, {"order": "parallel spins", "energy_meV_per_magnetic_atom": 0}, {"order": "spins opposed in none of the V–V pairs at 3.19 Å, none at 4.58 Å and all at 9.53 Å", "energy_meV_per_magnetic_atom": 4.7}]}, "structure": {"cell": {"a": 3.183, "c": 14.156}, "sites": [["Hf", "2g", 0, 0, 0.3218], ["V", "2h", "1/3", "2/3", 0.162], ["In", "1a", 0, 0, 0], ["In", "1d", "1/3", "2/3", 0.5], ["C", "2i", "2/3", "1/3", 0.2325]], "relaxed_in": "r²SCAN", "starting_structure": "a calculated one from the Open Quantum Materials Database"}, "ground_state": {"method": "r²SCAN", "program": "dft", "energy_above_hull_meV_per_atom": 76}, "notes_on_the_results": {"notes": ["By their coarse meshes of k-points, the list's energies can be several meV off.", "Spins are parallel out to 3.18 Å, and opposed in all of the V–V pairs at 4.59 Å and in none at 5.51 Å. The spins form (001) layers 4.6 to 9.6 Å apart, two up and two down.", "This is the lowest state found from 12 collinear starts. The list's distances and energies, per V, are from rougher runs with fewer k-points, on the structure relaxed from parallel spins. With the two compared states relaxed and with the full k-points, this state lies 15.2 meV per V below parallel spins. The list leaves out further states, from +5.7 up."]}}